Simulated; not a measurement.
{"formula": "Li4CrNbO6", "space_group": "C2", "property": "electric field gradients and quadrupole couplings", "method": {"name": "r²SCAN+U (U = 1 eV on Cr)", "program": "dft", "known_error": "In our tests on 74 crystals, none a known magnet or with a U, 83 quadrupole couplings lay typically 10% from the measured ones, but small ones can be far off, and in four salts with nearly degenerate d orbitals Fe's Mössbauer splittings were mostly 1.6 to 3 times too large."}, "notes": ["The gradients are for atoms at rest. Vzz is the tensor's principal value of largest size. A coupling is the size of eQVzz/h, for the isotope's tabulated quadrupole moment Q (Stone, IAEA, INDC(NDS)-0833, 2021). A site's number counts its element's sites in the structure's order.", "The gradients are those of the magnetic state, whose order, uneven filling of the orbitals or slight distortion can give a site a gradient or an asymmetry that the structure's symmetry forbids. Where it makes a site's atoms differ, the largest is given. An NQR line leaves out the hyperfine field of that order, which would split it.", "The remaining notes are on the crystal's structure and ground state.", "In our tests on oxides, the gap in r²SCAN with a U missed measured ones by 0.5 eV on average, and was about as often too wide as too narrow.", "r²SCAN+U can choose the wrong magnetic order, or give one to a crystal that really has none."], "caution": "Some of these results are doubtful; see the notes after them.", "values": {"sites": {"Li1": {"Vzz_1e21_V_per_m2": -0.041, "asymmetry": 0.83, "isotope": "7Li", "quadrupole_coupling_size_MHz": 0.039, "highest_NQR_line_MHz": 0.022}, "Li2": {"Vzz_1e21_V_per_m2": 0.075, "asymmetry": 0.08, "isotope": "7Li", "quadrupole_coupling_size_MHz": 0.072, "highest_NQR_line_MHz": 0.036}, "Li3": {"Vzz_1e21_V_per_m2": -0.081, "asymmetry": 0.23, "isotope": "7Li", "quadrupole_coupling_size_MHz": 0.078, "highest_NQR_line_MHz": 0.04}, "Li4": {"Vzz_1e21_V_per_m2": -0.035, "asymmetry": 0.27, "isotope": "7Li", "quadrupole_coupling_size_MHz": 0.034, "highest_NQR_line_MHz": 0.017}, "Cr": {"Vzz_1e21_V_per_m2": -0.36, "asymmetry": 0.15, "isotope": "53Cr", "quadrupole_coupling_size_MHz": 1.29, "highest_NQR_line_MHz": 0.649}, "Nb": {"Vzz_1e21_V_per_m2": 2.45, "asymmetry": 0.65, "Vzz_axis": "at 52° to its shortest bond (to O)", "isotope": "93Nb", "quadrupole_coupling_size_MHz": 18.9, "highest_NQR_line_MHz": 3.04}, "O1": {"Vzz_1e21_V_per_m2": 3.18, "asymmetry": 0.21, "isotope": "17O", "quadrupole_coupling_size_MHz": 1.97, "highest_NQR_line_MHz": 0.586}, "O2": {"Vzz_1e21_V_per_m2": 3.2, "asymmetry": 0.38, "isotope": "17O", "quadrupole_coupling_size_MHz": 1.98, "highest_NQR_line_MHz": 0.579}, "O3": {"Vzz_1e21_V_per_m2": 3.07, "asymmetry": 0.32, "isotope": "17O", "quadrupole_coupling_size_MHz": 1.9, "highest_NQR_line_MHz": 0.559}}}, "structure": {"cell": {"a": 5.104, "b": 8.836, "c": 5.105, "beta": 109.46}, "sites": [["Li", "2a", 0, 0, 0], ["Li", "2a", 0, 0.3176, 0], ["Li", "2a", 0, 0.674, 0], ["Li", "2b", 0, 0.1611, 0.5], ["Cr", "2b", 0, 0.829, 0.5], ["Nb", "2b", 0, 0.4949, 0.5], ["O", "4c", 0.2253, 0.6615, 0.7342], ["O", "4c", 0.2467, 0.486, 0.2705], ["O", "4c", 0.2476, 0.8383, 0.2689]], "relaxed_in": "r²SCAN+U (U = 1 eV on Cr)", "starting_structure": "a calculated one from the Open Quantum Materials Database"}, "ground_state": {"method": "r²SCAN+U", "program": "dft", "energy_above_hull_meV_per_atom": 19, "magnetic_order": "antiferromagnetic", "kind_of_order_is_decided_in_this_method": false}, "notes_on_the_results": {"notes": ["By Löwdin's projections, Nb's d orbitals hold 3.15 electrons, and dxy + dx²−y² − (dxz + dyz)/2 − dz² is +0.02, with z along the axis of Vzz. These counts move charge from anions to cations, so they compare only between sites with like neighbours, and to about 0.03 electron. A positive imbalance makes Vzz more positive, but uneven p orbitals, which aren't counted, often outweigh it.", "Where the asymmetry is near 1, Vzz's sign and axis say little.", "The remaining notes are on the crystal's structure and ground state.", "The magnetic order is undecided, since the lowest states are too close to rank with confidence.", "The gap depends on the order: in r²SCAN+U and on the same k-points, another state, with a net moment of 3.0 μB per formula unit, has a gap that is 0.21 eV narrower."]}, "run_times": {"this_property": ["r²SCAN+U single point with electric field gradients (24 atoms, 225 k-points, spin-polarised): 53 s on 16 vCPUs (Intel Xeon).", "r²SCAN+U single point (24 atoms, 225 k-points, spin-polarised): 40 s on 16 vCPUs (Intel Xeon).", "Together these used 25 vCPU-minutes."]}}